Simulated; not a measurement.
{"fragment": "CHCCCH2CHCO", "formula": "C6H4O", "face": "Rh(211)", "about": "Part of a network of reactions for the thermal atomic layer deposition of Rh on itself. The slab was cut from the crystal at rev-vdW-DF2's lattice (a = 3.811 Å), and is 8.4 Å thick, with its lowest 50% of atoms held. It has (111) terraces three atoms wide, between (100) steps. In rev-vdW-DF2's tests of this slab with Cl, CO and an adatom, a finer k-mesh than the energies' moved an energy of adsorption by up to 0.02 eV (1.3%), a wider cell (where the site was the same) by 0.006 eV (0.4%), and more held layers by 0.03 eV (1.7%), where the percentages are of those energies' mean size. The clean slab has no moment in rev-vdW-DF2, but r²SCAN+rVV10 has a magnetic state that is 2 meV an atom lower, which isn't used.", "method": "Plane-wave PAW DFT. rev-vdW-DF2 made the structures and vibrations, from starts that learned potentials proposed, and r²SCAN+rVV10, optB88-vdW and RPBE are single points on those structures. optB88-vdW is close kin to rev-vdW-DF2, so their agreement shows little, and RPBE has no dispersion, so it binds large fragments too weakly. A star marks what is adsorbed. Each fragment is alone in its cell on a clean face, where a film that grows is crowded and rough. Energies are electronic, with no zero-point energy unless they say so. The slab is Rh72, with its lowest 36 atoms held, in a cell of 1.07 nm² by 25 Å, with a dipole correction. Its k-mesh is 2×2 shifted for structures and 3×3 for energies, which are extrapolated from a Gaussian smearing of 0.2 eV. Each energy had a search for lower electronic states. rev-vdW-DF2's also tested for a magnet, and the other methods have spin only where it found one. Free molecules and solids were relaxed in rev-vdW-DF2 too, in cells and meshes of their own, and each method has one cutoff for them and the slab. Atoms count as bonded within 1.22 times the sum of their covalent radii plus 0.1 Å, and hollows of different stacking aren't told apart. Wavenumbers are with the slab held still, so by the reduced mass the stretch of a bond to one of its atoms is too low, by up to about half where that atom is much the lighter.", "search": "The learned potential PET-MAD relaxed 112 starts, which were made by docking it at random sites. It then tried 96 changes to the lowest. Another learned potential relaxed 144 more starts. DFT relaxed 5 of the proposed structures.", "known_errors": ["Against 9 binding energies of H, O and small molecules on Ru, Rh and Ir, derived from measurements, the mean absolute error was 0.33 eV (29% of the mean size) in rev-vdW-DF2, 0.49 (43%) in r²SCAN+rVV10, 0.33 (29%) in optB88-vdW and 0.29 (25%) in RPBE. In rev-vdW-DF2, all of them were too strong. RPBE's error is mostly that of NH₃ and two alkanes, which it binds too weakly or not at all. In rev-vdW-DF2, 7 differences between them of over 0.2 eV (0.61 on average) were 25% off, and 100% had the right sign. So rev-vdW-DF2 missed our pass mark (0.2 eV and 25%, with differences under 50% off and 85% right in sign). Trends between faces are barely tested. No measured case had a halogen, a precursor or a large ligand, or was on Mo or a compound.", "A random 75 early fragments were searched again, about three times as hard and from another seed. In rev-vdW-DF2 that found a state over 0.1 eV lower (3% of a mean formation energy) in 6 of them, by at most 0.8 eV. The larger ones among them had had about 50 to 65 starts on PET-MAD, where later ones have 112."], "first_starts_that_became_something_else_on_PET-MAD": {"cyclo[C(CH)C(O)CHCH2C]*": 1, "CHCCCHCHCO* + H*": 1}, "formation_energy_eV": {"reaction": "6 CH4(g) + H2O(g) → CHCCCH2CHCO* + 11 H2(g)", "rev-vdW-DF2": 5.91, "r²SCAN+rVV10": 6.56, "optB88-vdW": 6.01, "RPBE": 8.21, "range": "2.30 eV, 34% of their mean size (0.65 eV without RPBE)", "signs": "agree"}, "in_rev-vdW-DF2": {"bonded": "C to 2 Rh (×4); C to 1 Rh; O to 1 Rh", "bonds_to_the_slab_Å": {"C1–Rh(s)": [2.08, 2.08], "C3–Rh(s)": [2.02, 2.31], "C4–Rh(s)": [2.06, 2.08], "C8–Rh(s)": [2.15], "C10–Rh(s)": [2.0, 2.29], "O11–Rh(s)": [2.29]}, "own_bonds_Å": {"C1–C3": 1.43, "C3–C4": 1.41, "C4–C5": 1.5, "C5–C8": 1.53, "C8–C10": 1.43, "C10–O11": 1.24}, "bader_charge_e": -0.77, "bader_charges_e": {"C1": -0.22, "C3": -0.2, "C4": -0.17, "C5": 0.08, "C8": -0.07, "C10": 0.65, "O11": -1.0}, "work_function_eV": {"clean": 5.15, "with_it": 4.78}, "d_band_centre_of_the_bonded_atoms_when_clean_eV": -1.71, "largest_move_of_a_slab_atom_Å": 0.19, "wavenumbers_cm-1": "79 136 165 188 250 258 312 338 370 419 436 481 520 556 656 691 806 840 875 943 1037 1052 1090 1166 1231 1282 1352 1393 1554 2886 2918 2934 2993", "poses_and_their_eV_above_it_on_the_structures_mesh": [["C to 2 Rh (×4); C to 1 Rh; O to 1 Rh", 0.0], ["C to 2 Rh (×3); C to 1 Rh; C to 3 Rh; O to 1 Rh", 0.04], ["C to 2 Rh (×3); C to 1 Rh (×2); O to 1 Rh", 0.17]], "structure_Å": "C1 0.00 0.00 1.03; H2 -0.12 0.02 2.13; C3 1.20 0.54 0.46; C4 2.44 1.09 0.82; C5 2.94 1.56 2.16; H6 2.10 2.01 2.72; H7 3.28 0.69 2.75; C8 4.05 2.61 2.07; H9 4.00 3.37 2.86; C10 5.41 2.29 1.73; O11 6.53 2.51 2.22; Rh(s) 0.11 -1.83 0.06; Rh(s) -1.85 -0.07 0.08; Rh(s) 1.49 -0.12 -1.43; Rh(s) 1.83 2.47 -0.62; Rh(s) 3.89 0.72 -0.60; Rh(s) 4.26 3.36 0.07; Rh(s) 6.39 1.57 0.15"}, "run_times": ["a search for a fragment's poses with the learned potential PET-MAD (83 atoms): 771 s on 16 vCPUs (AMD EPYC).", "relaxations with a learned potential, and not DFT (83 atoms): 22 s on one shared H100.", "rev-vdW-DF2 relaxation of a slab, 6 runs (72 to 83 atoms): 34 to 501 s each on 16 vCPUs (AMD EPYC, Intel Xeon).", "rev-vdW-DF2 single point on a slab, with a search for lower electronic states, 4 runs (72 to 83 atoms): 25 to 961 s each on 16 vCPUs (AMD EPYC, Intel Xeon).", "r²SCAN+rVV10 single point on a slab, with a search for lower electronic states, 2 runs (72 to 83 atoms): 122 to 175 s each on 16 vCPUs (AMD EPYC).", "optB88-vdW single point on a slab, with a search for lower electronic states, 2 runs (72 to 83 atoms): 38 to 73 s each on 16 vCPUs (AMD EPYC).", "RPBE single point on a slab, with a search for lower electronic states, 2 runs (72 to 83 atoms): 29 to 49 s each on 16 vCPUs (AMD EPYC).", "rev-vdW-DF2 force constants of an adsorbate by finite differences in the DFT code, 2 runs (83 atoms): 564 to 645 s each on 16 vCPUs (AMD EPYC)."]}